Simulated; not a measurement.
{"formula": "C12H13B2N", "space_group": "P-1", "property": "spin–orbit splittings at the band edges", "method": {"name": "r²SCAN with spin–orbit coupling", "program": "dft", "known_error": "In our tests on 11 semiconductors with no atom heavier than tellurium, r²SCAN's split-off energies were typically 5% under the measured ones (in Carrier and Wei, arXiv:cond-mat/0403409), while its gaps are usually too narrow, and its spin splittings have had only one test against measurement (Sakano et al., arXiv:1205.3005)."}, "notes": ["The bands, and so the gap, were made self-consistent with spin–orbit coupling, with no atom moved.", "The crystal has an inversion, which with time reversal keeps every level twofold, so no band's spins are split.", "Coordinates of k are in the reciprocal axes of the conventional cell.", "The remaining notes are on the crystal's structure and ground state.", "In a crystal of molecules, the gap in r²SCAN+rVV10 was typically 35 to 45% narrower than by G₀W₀ in our tests."], "values": {"r²SCAN_gap_without_the_coupling_eV": 2.76, "r²SCAN_gap_with_the_coupling_eV": 2.76, "valence_top_at": "zone-boundary point k = (0, 0, 0.5)", "conduction_bottom_at": "Γ", "valence_spin_splitting_meV": 0, "valence_spin_splitting_coefficient_α_eV_Å": 0, "conduction_spin_splitting_meV": 0, "conduction_spin_splitting_coefficient_α_eV_Å": 0}, "structure": {"cell": {"a": 6.802, "b": 8.803, "c": 9.078, "alpha": 69.05, "beta": 90.05, "gamma": 82.34}, "sites": [["C", "2i", 0.1778, 0.3779, 0.1577], ["C", "2i", 0.1912, 0.29, 0.3188], ["C", "2i", 0.1975, 0.296, 0.0502], ["C", "2i", 0.2253, 0.1187, 0.3699], ["C", "2i", 0.2304, 0.126, 0.1007], ["C", "2i", 0.2449, 0.0357, 0.2622], ["C", "2i", 0.2449, 1.0058, 0.6755], ["C", "2i", 0.2491, 0.9962, 0.5259], ["C", "2i", 0.2806, 0.8595, 0.3474], ["C", "2i", 0.2776, 0.8625, 0.8066], ["C", "2i", 0.3133, 0.7111, 0.787], ["C", "2i", 0.3141, 0.7046, 0.638], ["H", "2i", 0.0822, 0.7882, 0.1725], ["H", "2i", 0.0988, 0.6336, 0.4067], ["H", "2i", 0.1512, 0.511, 0.1146], ["H", "2i", 0.176, 0.3526, 0.4024], ["H", "2i", 0.1863, 0.3665, 0.9244], ["H", "2i", 0.217, 0.1252, 0.6862], ["H", "2i", 0.2453, 0.0651, 0.0159], ["H", "2i", 0.2764, 0.866, 0.9246], ["H", "2i", 0.3287, 0.6345, 0.2737], ["H", "2i", 0.3405, 0.5917, 0.6147], ["H", "2i", 0.3419, 0.5974, 0.8877], ["H", "2i", 0.4454, 0.3536, 0.5956], ["H", "2i", 0.4916, 0.2009, 0.8298], ["B", "2i", 0.1716, 0.7301, 0.2987], ["B", "2i", 0.4431, 0.7371, 0.2969], ["N", "2i", 0.2825, 0.845, 0.5111]], "relaxed_in": "r²SCAN+rVV10", "starting_structure": "a measured one from the Crystallography Open Database"}, "ground_state": {"method": "r²SCAN+rVV10", "program": "dft", "energy_above_hull_meV_per_atom": 246, "magnetic_order": "none"}, "notes_on_the_results": {"notes": ["Without the coupling, neither edge is a threefold level that lies clear of the other bands, so no split-off energy is given.", "The remaining notes are on the crystal's structure and ground state.", "Its volume ends 6% smaller than in the measured structure from which it began. The calculation leaves out thermal and zero-point expansion."]}, "run_times": {"this_property": ["r²SCAN single point, 2 runs (56 atoms): 4 s (24 k-points) and 9 s (80 k-points) on 16 vCPUs (AMD EPYC).", "r²SCAN single point with band energies, 2 runs (56 atoms, 24 k-points): 13 s (bands at 36 k-points) and 17 s (bands at 106 k-points) on 16 vCPUs.", "r²SCAN+SOC single point with band energies (56 atoms, 24 k-points, with a search for the band edges over many further k-points): 24 s on 16 vCPUs (Intel Xeon).", "Together these used 18 vCPU-minutes."]}}